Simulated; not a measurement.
{"formula": "Y5Ga2Sb2", "space_group": "Cmce", "property": "plasma frequency and Fermi velocity", "method": {"name": "r²SCAN+rVV10", "program": "The DFT code and BoltzTraP2 26.3.1", "known_error": "In our tests on 28 metals, its plasma frequencies missed the measured ones by 13% in the median and were mostly too high, most of all in the magnets Fe and FeSn, at 1.7 and 2.6 times the measured."}, "notes": ["BoltzTraP2 interpolated the bands from 620 irreducible k-points. The sums over the Fermi surface are at 300 K, without spin–orbit coupling. The plasma frequency is Drude's, unscreened. All electrons are taken to have one mean free path λ, which isn't calculated. Correlations that make electrons heavier are left out.", "These are the figures of the magnetic order that is given, and can change much with that order."], "caution": "The crystal's structure or ground state is in some doubt; see the notes after the results.", "values": {"plasma_frequency_eV": 1.3, "rms_fermi_velocity_1e5_m_per_s": 2.21, "resistivity_times_mean_free_path_1e-16_ohm_m2": 71.0, "lowest_plasma_frequency_eV": 0.96, "highest_plasma_frequency_eV": 1.5, "resistivity_times_mean_free_path_along_best_axis_1e-16_ohm_m2": 52.3, "resistivity_times_mean_free_path_along_worst_axis_1e-16_ohm_m2": 122, "spin_polarisation_of_current_percent": 80}, "structure": {"cell": {"a": 15.262, "b": 7.907, "c": 7.912}, "sites": [["Y", "4a", 0, 0, 0], ["Y", "16g", 0.1298, 0.1695, 0.332], ["Ga", "8f", 0, 0.1242, 0.6233], ["Sb", "8d", 0.2054, 0, 0]], "relaxed_in": "r²SCAN+rVV10", "starting_structure": "a calculated one from the Alexandria database"}, "ground_state": {"method": "r²SCAN+rVV10", "program": "dft", "energy_above_hull_meV_per_atom": 0, "magnetic_order": "ferromagnetic"}, "notes_on_the_results": {"notes": ["The plasma frequency is 1.50 eV along c, 1.37 along b and 0.96 along a, with a root mean square of 1.30.", "The resistivity times λ is 52.3 × 10⁻¹⁶ Ω m² along c, 67.0 along b and 122 along a, with a harmonic mean of 71.0.", "The mean plasma frequency is 1.23 eV for the majority spin and 0.41 eV for the minority spin, which add in squares. In these sums the two spins have 0.32 and 0.03 states per eV and atom, with root-mean-square velocities of 2.19 and 2.39 × 10⁵ m/s. With one relaxation time, the current's spin polarisation is 80%, in favour of the majority spin.", "The remaining notes are on the crystal's structure and ground state.", "DFT often gives a metal weak moments that the real one lacks, so this one's may not be real."]}, "run_times": {"this_property": ["r²SCAN+rVV10 single point with band energies, 7 runs (18 atoms, 200 k-points, spin-polarised): from 44 s (bands at 36 k-points) to 2.5 min (bands at 620 k-points) on 16 vCPUs (AMD EPYC), summing to 13 min.", "BoltzTraP2, band interpolation and Boltzmann transport, 4 runs (18 atoms, 16 bands): from 4 s (100 irreducible k-points) to 8 s (620 irreducible k-points) on 4 vCPUs (Intel Xeon), summing to 21 s.", "Together these used 3.4 vCPU-hours."]}}